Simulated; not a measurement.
{"formula": "KSrPO4", "space_group": "Pnma", "property": "surface energy and band edges", "of": {"face": "(0 0 1)", "termination": "Sr, with 2 O at 0.35 Å beneath it as cut"}, "method": {"name": "r²SCAN on a slab, with HSE06 for the band edges that are marked so", "program": "dft", "known_error": "In our tests on ten faces, ionisation energies were on average 0.4 eV off in HSE06 and 0.8 in r²SCAN, and up to 1.1 and 1.7 too low (MgO), and seven faces' affinities 0.3 and 0.4 eV off on average, and up to 0.9 and 1.2; the surface energy is untested."}, "notes": ["The cut breaks 14.7 Sr–O (2.57 to 2.67 Å) and 9.8 K–O (2.94 Å) bonds per nm², for the two new faces together.", "The slab is bare and stoichiometric. A learned potential (PET-OMat) chose its cut and starting positions, from which r²SCAN relaxed it, with its middle held. A reconstruction may have been missed.", "The remaining notes are on the crystal's structure and ground state.", "The gap in r²SCAN is typically 20 to 30% too narrow, by our tests."], "caution": "Some of these results are doubtful; see the notes after them.", "structure": {"cell": {"a": 7.347, "b": 5.549, "c": 9.631}, "sites": [["K", "4c", 0.1571, 0.25, 0.085], ["Sr", "4c", 0.4964, 0.25, 0.8035], ["P", "4c", 0.2279, 0.25, 0.4173], ["O", "4c", 0.0184, 0.25, 0.4237], ["O", "4c", 0.3059, 0.25, 0.5671], ["O", "8d", 0.207, 0.5215, 0.8402]], "relaxed_in": "r²SCAN", "starting_structure": "a measured one from the Crystallography Open Database", "slab": {"atoms": 84, "thickness_A": 28.9, "surface_cell": {"a": 5.55, "b": 7.35, "gamma": 90.0}}}, "values": {"surface_energy_J_per_m2": 0.68, "ionisation_energy_eV": 4.9, "electron_affinity_eV": -1.19, "ionisation_energy_hse06_eV": 5.7, "electron_affinity_hse06_eV": -1.41, "tensile_surface_stress_averaged_over_directions_N_per_m": -0.2, "outer_atoms_move_out_from_slab_middle_A": {"Sr": -0.3}}, "ground_state": {"method": "r²SCAN", "program": "dft", "energy_above_hull_meV_per_atom": 0, "magnetic_order": "none"}, "notes_on_the_results": {"notes": ["The slab's lowest empty level lies 1.7 eV below the crystal's conduction band. It isn't counted as a state of the face, since it is bound by under 0.7 eV, if at all, and so probably spreads into the vacuum.", "The gap is wider than any in our tests, so the band edges may be off by more than in those."]}, "run_times": {"this_property": ["The learned potential PET-OMat, first guess at the structure, which DFT may not use (28 atoms): 11 s on 4 vCPUs (AMD EPYC).", "The learned potential PET-OMat, screening and relaxations of candidate slabs, 3 runs (at most 128 atoms): from 3.6 min (1 face) to 24 min (13 faces) on 16 vCPUs (AMD EPYC), summing to 32 min.", "r²SCAN relaxation in a fixed cell, 6 runs (cell with vacuum): from 24 s (56 atoms, 9 k-points, 5 steps) to 83 s (168 atoms, 4 k-points, 5 steps) on 16 vCPUs (AMD EPYC), summing to 4.7 min.", "r²SCAN single point, 7 runs (cell with vacuum): from 22 s (56 atoms, 8 k-points) to 1.7 min (168 atoms, 6 k-points) on 16 vCPUs (AMD EPYC), summing to 4.7 min.", "r²SCAN single point, 5 runs: from 16 s (28 atoms, 36 k-points) to 40 s (56 atoms, 6 k-points, cell with vacuum) on 4 vCPUs (AMD EPYC), summing to 2.1 min.", "r²SCAN single point with band energies, 3 runs (cell with vacuum): from 89 s (84 atoms, 8 k-points, bands at 18 k-points) to 4.1 min (168 atoms, 6 k-points, bands at 12 k-points) on 16 vCPUs (AMD EPYC), summing to 7.2 min.", "r²SCAN single point with band energies, 2 runs (28 atoms, bands at 1 k-point): 14 s (24 k-points) and 16 s (18 k-points) on 4 vCPUs (AMD EPYC).", "HSE06 single point with band energies (28 atoms, 18 k-points, bands at 1 k-point): 21 s on 16 vCPUs (AMD EPYC).", "HSE06 single point, 3 runs (cell with vacuum): from 42 s (56 atoms, 3 k-points) to 2.6 min (112 atoms, 2 k-points) on 16 vCPUs (AMD EPYC), summing to 4.4 min.", "Together these used 14 vCPU-hours.", "These runs were for 3 cuts of its faces together."]}}